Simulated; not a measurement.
{"material": "amorphous SiO₂/largely crystalline HfO₂ with an oxide layer of 50% Dy and 50% La, at 3.6×10¹⁴ cations/cm²", "family": "thinner and thicker dipole layers between amorphous silica and largely crystalline hafnia", "design": {"dopant": "La", "codopant": "Dy", "share": 50, "cations": 4}, "added_cations_1e14_per_cm2": {"Dy": 1.81, "La": 1.81}, "method": "Learned potentials made this structure. NEP89 quenched the two films, and PET-MAD relaxed them, and then, with every mass set to 25 u, melted the middle of the stack at 5000 K, held it at 3200 K for 4.5 ps, cooled it to 1400 K in 9 ps and then to 100 K, and relaxed it. r²SCAN in our DFT code at 500 eV (PAW, Γ point, dipole correction) then relaxed it for up to 12 steps, towards 0.12 eV/Å. Atoms tagged 0 stayed where the potentials put them, and those tagged 2 moved as one body. The undoped stacks' and crystalline oxides' values were calculated beforehand in our DFT code, with the same PAW files. A threshold shift is the vacuum step of a blank, which is the same stack with a layer of HfO₂, less this stack's. The learned potential is poor for open 4f shells, so it melted Y in place of Dy, and only the DFT relaxation tells the two apart. There Dy is trivalent, with its 4f electrons held in the core, so their levels are left out of the gap. The blank's layer has as many cations as this one. What HSE06 adds to the blank is taken from a blank with eight. No cell was tested for whether bonds still join the silica to the hafnia.", "check_against_measurements": "At this dose the method failed its check. With La, Al and Y, mean shifts from the blank were 0.165 V off, where predicting no shift gives 0.166, though the three came out in the measured order. From the stack with no layer, which wasn't the check's zero, they were 0.05 V off. The measured values were interpolated or scaled from other doses, and the other elements and quantities are unchecked at this one. Measured with Dy alone, in other stacks: about −0.25 V from a 1 nm cap, of which an unknown share reached the interface (Van Elshocht et al., Journal of Vacuum Science and Technology B 27, 209, 2009). Measured with La alone, in other stacks: −55 mV for each 10¹⁴/cm² (Suarez-Segovia et al., IEEE Electron Device Letters), and −0.35 V from a cap of unknown dose (Sato et al., VLSI Symposium 2008).", "limits": "There is no silicon channel, gate metal or fixed charge, and the layer was put at the interface by hand. The potentials have no explicit long-range electrostatics. PET-MAD's energies favour large dipoles more than r²SCAN's do, so it probably exaggerates differences between layers. The slab's free faces can set its gap. The melt's height is fixed by an assumed volume for each oxide, which the added thickness mostly repeats.", "note": "This is one small glass. Its step scatters from glass to glass by 0.6 to 1.2 V, depending on the layer, so only the mean of many is a prediction. A state's shares are as our DFT code divides it among the atoms, and another division would give other shares.", "caution": "Some of these results are doubtful; see the notes after them.", "zero_of_the_shifts": "The blank only adds HfO₂ to HfO₂, which should shift nothing, yet its vacuum step lies 0.21 ± 0.05 V from that of the stack with no layer, for an unknown cause. So the zero of these shifts is unsure by about that much, and those from the blank were mostly more negative than the measured ones.", "threshold_shift_of_all_cells_V": {"mean": -0.312, "standard_error": 0.072, "cells": 128, "mean_from_the_stack_with_no_layer": -0.099}, "r2SCAN": {"vacuum_step_hafnia_less_silica_eV": -1.115, "slab_gap_eV": 4.367, "highest_filled_state_shares": {"O": 0.93, "Si": 0.01, "Hf": 0.04, "Dy": 0.01, "La": 0.01}, "lowest_empty_state_shares": {"O": 0.51, "Si": 0.02, "Hf": 0.25, "Dy": 0.01, "La": 0.21}, "threshold_shift_V": -0.805, "largest_force_left_eV_per_angstrom": 0.09, "dopants": {"Dy": {"effective_coordination_number": 6.06, "oxygen_bond_angstrom": 2.279, "share_of_its_oxygens_on_Si": 0.38, "share_of_its_oxygens_on_Hf": 0.69}, "La": {"effective_coordination_number": 4.51, "oxygen_bond_angstrom": 2.344, "share_of_its_oxygens_on_Si": 0.56, "share_of_its_oxygens_on_Hf": 0.44}}, "Si_O_Si_bridges": 44, "oxygens_on_one_Si": 8, "O_O_bonds": 0}, "structure_from_the_learned_potentials": {"cell_angstrom": [10.5, 10.5, 28.0], "elements": "O O O O O O O O Si O Si O O O Si O Si O O Si O Si O O Si Si Si O O O Si O O O Si O Si O O O Si O O O O O O O O Si Si Si Si O Si O O O O Si O O Si O Si O Si O O O Si Si Hf O O Hf Hf O O O O Hf O O O O O Hf O Hf O O O O Hf O O Hf O Hf O Hf O O O O O O Hf O O O O Hf Hf Hf O Hf O O Hf O O O Hf O Hf O O O Hf Hf O O Hf O Hf O O O Hf O Hf O O O Dy La O Dy O O O La", "tags": "0010101011011011001010000001111001010101011010001010001011110011101010112121222212122121111211212112121222112222121121221121221221221121111212111111111111", "positions_angstrom": [[5.346, 7.885, 5.52], [6.791, 5.822, 5.92], [7.275, 10.123, 10.598], [0.037, 2.566, 6.736], [8.166, 6.402, 14.666], [3.437, 4.273, 8.155], [9.63, 5.198, 13.047], [1.665, 0.792, 5.767], [3.792, 9.287, 11.418], [6.943, 2.082, 10.051], [1.586, 2.216, 6.53], [7.143, 5.14, 9.711], [0.258, 9.272, 9.915], [2.336, 8.826, 7.266], [7.752, 0.784, 9.517], [1.675, 3.3, 9.956], [7.77, 0.373, 6.368], [4.191, 5.452, 5.896], [7.931, 3.754, 11.837], [1.474, 7.513, 7.742], [4.12, 0.396, 11.489], [8.383, 5.905, 6.19], [7.542, 0.557, 7.964], [5.347, 9.317, 7.716], [9.937, 8.491, 5.98], [5.214, 8.133, 8.831], [2.143, 9.734, 5.905], [0.052, 3.148, 12.006], [4.501, 8.813, 12.787], [4.203, 8.692, 9.959], [10.316, 0.056, 10.734], [5.153, 6.782, 7.915], [8.458, 3.424, 8.055], [5.432, 2.697, 12.134], [2.932, 2.97, 8.97], [2.779, 2.579, 12.181], [5.375, 6.476, 6.318], [7.667, 6.73, 11.894], [8.534, 5.994, 7.815], [2.243, 8.865, 11.492], [9.028, 3.075, 6.557], [7.607, 1.322, 12.543], [9.638, 4.774, 10.135], [8.937, 9.77, 6.069], [0.245, 7.208, 11.601], [9.098, 7.178, 5.443], [3.725, 9.862, 5.464], [1.899, 6.135, 6.963], [9.331, 0.993, 9.854], [8.52, 4.809, 8.925], [6.65, 6.397, 10.653], [2.922, 4.879, 6.724], [5.168, 9.394, 6.088], [10.449, 7.977, 7.434], [7.814, 10.233, 12.134], [0.84, 8.941, 5.201], [6.517, 7.728, 9.718], [1.07, 0.95, 11.174], [9.455, 9.997, 12.068], [1.374, 2.53, 11.345], [6.382, 10.398, 5.654], [2.355, 1.893, 7.916], [1.126, 8.052, 10.614], [4.121, 2.401, 9.878], [6.957, 2.519, 11.599], [8.192, 1.866, 5.86], [4.114, 1.998, 11.445], [2.261, 3.598, 5.932], [1.704, 7.246, 9.318], [8.988, 4.465, 5.705], [9.463, 4.314, 11.689], [8.86, 4.969, 14.535], [3.887, 2.347, 22.374], [4.399, 9.536, 16.285], [2.598, 4.1, 22.744], [5.397, 9.366, 14.47], [1.222, 4.099, 21.274], [0.1, 9.35, 20.978], [7.879, 5.842, 20.784], [7.874, 9.344, 20.783], [6.834, 2.396, 17.076], [3.884, 9.347, 22.375], [7.612, 3.905, 14.441], [5.353, 5.848, 20.976], [5.038, 7.597, 22.795], [6.768, 5.615, 17.16], [2.626, 9.348, 20.792], [5.365, 4.086, 17.606], [4.123, 5.603, 17.047], [0.306, 3.969, 17.314], [9.469, 2.098, 17.002], [7.844, 7.596, 22.736], [7.317, 9.34, 13.356], [5.657, 7.515, 14.974], [1.221, 7.6, 21.276], [6.823, 7.588, 19.132], [2.593, 0.598, 22.746], [2.795, 9.266, 18.709], [1.447, 7.631, 19.129], [3.89, 5.847, 22.372], [1.546, 9.454, 17.131], [6.473, 4.099, 21.269], [1.502, 0.611, 19.193], [10.284, 7.6, 22.799], [5.04, 4.098, 22.797], [2.596, 7.6, 22.748], [0.07, 7.755, 15.004], [3.98, 4.082, 19.054], [9.132, 9.347, 22.367], [2.63, 5.851, 20.791], [0.102, 2.35, 20.978], [5.348, 9.35, 20.979], [4.302, 2.41, 17.113], [9.134, 2.348, 22.368], [0.231, 0.58, 17.625], [5.456, 0.605, 17.226], [5.036, 0.599, 22.799], [2.914, 2.316, 18.667], [7.842, 0.6, 22.732], [10.283, 0.598, 22.796], [0.282, 7.823, 16.878], [6.014, 0.72, 15.13], [7.845, 4.101, 22.745], [3.977, 0.45, 18.671], [6.466, 0.599, 21.267], [7.876, 2.356, 20.784], [8.131, 9.297, 18.579], [0.105, 5.85, 20.983], [10.287, 4.097, 22.798], [9.517, 9.582, 17.002], [1.219, 0.599, 21.274], [9.134, 5.846, 22.37], [9.268, 0.573, 19.036], [1.484, 4.062, 19.086], [6.468, 7.599, 21.266], [9.181, 7.367, 18.131], [2.743, 5.868, 18.607], [1.493, 2.284, 17.174], [1.196, 5.86, 17.198], [2.628, 2.345, 20.792], [7.99, 5.845, 18.692], [5.35, 2.35, 20.979], [8.102, 2.29, 18.677], [9.23, 4.183, 18.539], [5.32, 5.929, 11.438], [3.926, 7.644, 18.654], [9.375, 7.619, 13.182], [6.085, 5.812, 13.531], [6.73, 4.012, 19.178], [5.501, 7.512, 17.158], [6.713, 0.675, 19.053], [6.794, 9.451, 17.158], [9.942, 4.413, 15.562], [7.993, 1.772, 15.112]]}, "structure_after_r2SCAN": {"cell_angstrom": [10.5, 10.5, 28.0], "elements": "O O O O O O O O Si O Si O O O Si O Si O O Si O Si O O Si Si Si O O O Si O O O Si O Si O O O Si O O O O O O O O Si Si Si Si O Si O O O O Si O O Si O Si O Si O O O Si Si Hf O O Hf Hf O O O O Hf O O O O O Hf O Hf O O O O Hf O O Hf O Hf O Hf O O O O O O Hf O O O O Hf Hf Hf O Hf O O Hf O O O Hf O Hf O O O Hf Hf O O Hf O Hf O O O Hf O Hf O O O Dy La O Dy O O O La", "tags": "0010101011011011001010000001111001010101011010001010001011110011101010112121222212122121111211212112121222112222121121221121221221221121111212111111111111", "positions_angstrom": [[5.346, 7.885, 5.52], [6.791, 5.822, 5.92], [7.359, 10.024, 10.564], [0.037, 2.566, 6.736], [8.082, 6.259, 14.667], [3.437, 4.273, 8.155], [9.577, 5.11, 13.052], [1.665, 0.792, 5.767], [3.776, 9.257, 11.397], [6.891, 1.974, 10.051], [1.586, 2.216, 6.53], [7.118, 5.096, 9.671], [0.265, 9.262, 9.92], [2.336, 8.826, 7.266], [7.774, 0.73, 9.515], [1.679, 3.315, 9.952], [7.77, 0.373, 6.368], [4.191, 5.452, 5.896], [7.947, 3.632, 11.769], [1.474, 7.513, 7.742], [4.077, 0.373, 11.472], [8.383, 5.905, 6.19], [7.542, 0.557, 7.964], [5.347, 9.317, 7.716], [9.937, 8.491, 5.98], [5.214, 8.133, 8.831], [2.143, 9.734, 5.905], [0.059, 3.117, 11.996], [4.545, 8.782, 12.728], [4.184, 8.69, 9.932], [10.341, 0.058, 10.725], [5.153, 6.782, 7.915], [8.458, 3.424, 8.055], [5.421, 2.664, 12.132], [2.932, 2.97, 8.97], [2.78, 2.583, 12.184], [5.375, 6.476, 6.318], [7.604, 6.582, 11.878], [8.534, 5.994, 7.815], [2.238, 8.805, 11.508], [9.028, 3.075, 6.557], [7.529, 1.203, 12.53], [9.629, 4.775, 10.137], [8.937, 9.77, 6.069], [0.194, 7.181, 11.595], [9.098, 7.178, 5.443], [3.725, 9.862, 5.464], [1.899, 6.135, 6.963], [9.346, 0.994, 9.847], [8.52, 4.809, 8.925], [6.604, 6.341, 10.611], [2.922, 4.879, 6.724], [5.168, 9.394, 6.088], [10.449, 7.977, 7.434], [7.859, 10.139, 12.107], [0.84, 8.941, 5.201], [6.509, 7.706, 9.721], [1.11, 0.947, 11.136], [9.508, 10.038, 12.082], [1.386, 2.528, 11.328], [6.382, 10.398, 5.654], [2.355, 1.893, 7.916], [1.1, 8.02, 10.625], [4.114, 2.393, 9.878], [6.935, 2.424, 11.589], [8.192, 1.866, 5.86], [4.097, 1.971, 11.438], [2.261, 3.598, 5.932], [1.686, 7.234, 9.318], [8.988, 4.465, 5.705], [9.448, 4.261, 11.67], [8.77, 4.833, 14.519], [3.947, 1.996, 22.276], [4.45, 9.265, 16.232], [2.658, 3.749, 22.646], [5.465, 9.146, 14.43], [1.281, 3.748, 21.176], [0.159, 8.998, 20.879], [7.939, 5.491, 20.685], [7.933, 8.993, 20.685], [6.879, 2.121, 17.024], [3.944, 8.996, 22.276], [7.522, 3.775, 14.326], [5.412, 5.497, 20.878], [5.098, 7.246, 22.697], [6.806, 5.269, 17.072], [2.685, 8.996, 20.693], [5.402, 3.756, 17.536], [4.162, 5.264, 16.946], [0.341, 3.64, 17.212], [9.516, 1.758, 16.898], [7.903, 7.244, 22.637], [7.409, 9.178, 13.298], [5.6, 7.26, 14.854], [1.28, 7.249, 21.178], [6.873, 7.243, 19.027], [2.652, 0.246, 22.648], [2.861, 8.94, 18.604], [1.502, 7.287, 19.014], [3.949, 5.496, 22.274], [1.607, 9.118, 17.029], [6.532, 3.747, 21.171], [1.552, 0.269, 19.09], [10.344, 7.248, 22.701], [5.1, 3.746, 22.698], [2.655, 7.249, 22.649], [0.096, 7.418, 14.948], [4.016, 3.754, 18.971], [9.192, 8.996, 22.269], [2.689, 5.5, 20.692], [0.162, 1.998, 20.88], [5.408, 8.998, 20.881], [4.347, 2.076, 17.034], [9.194, 1.997, 22.269], [0.276, 0.232, 17.533], [5.52, 0.289, 17.172], [5.095, 0.247, 22.7], [2.949, 1.982, 18.566], [7.902, 0.249, 22.634], [10.342, 0.247, 22.698], [0.342, 7.481, 16.814], [6.106, 0.463, 15.109], [7.905, 3.749, 22.646], [4.03, 0.127, 18.604], [6.525, 0.248, 21.168], [7.936, 2.005, 20.686], [8.174, 8.945, 18.477], [0.164, 5.499, 20.885], [10.346, 3.745, 22.7], [9.578, 9.214, 16.954], [1.279, 0.248, 21.176], [9.194, 5.495, 22.272], [9.326, 0.243, 18.945], [1.518, 3.717, 18.978], [6.528, 7.248, 21.168], [9.236, 6.994, 18.044], [2.789, 5.533, 18.5], [1.53, 1.955, 17.068], [1.249, 5.499, 17.084], [2.687, 1.994, 20.694], [8.032, 5.502, 18.6], [5.409, 1.998, 20.88], [8.167, 1.962, 18.598], [9.281, 3.837, 18.451], [5.239, 5.87, 11.324], [3.976, 7.31, 18.536], [9.298, 7.487, 13.198], [5.957, 5.573, 13.41], [6.78, 3.679, 19.095], [5.554, 7.166, 17.047], [6.778, 0.327, 18.947], [6.852, 9.097, 17.048], [9.797, 4.144, 15.534], [8.019, 1.677, 15.044]]}, "notes_on_the_results": {"known_limit": "Where our DFT code holds a lanthanide's 4f shell in the core, it uses pslibrary's PAW files with an added f projector. That projector was set by agreement with VASP, so a repeat in VASP isn't wholly independent. "}, "run_times": ["melt and quench of 2 cells with the learned potential PET-MAD, 64 runs (154 atoms): 1,974 to 5,751 s each on 4 vCPUs (AMD EPYC, Intel Xeon).", "r²SCAN relaxation in our DFT code, 128 runs (154 atoms): 101 to 719 s each on 16 vCPUs (AMD EPYC, Intel Xeon).", "HSE06 single point in our DFT code, 4 runs (154 atoms): 476 to 935 s each on 16 vCPUs (AMD EPYC, Intel Xeon)."]}